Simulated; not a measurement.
{"formula": "Ba2FeN2", "space_group": "C2/m", "property": "refractive index and optical absorption", "method": {"name": "r²SCAN by independent particles, moved to HSE06's gap, without excitons, local fields, phonons or spin–orbit coupling", "program": "dft", "known_error": "We have no test on magnets, and in our tests on 54 other crystals with direct gaps over 1.2 eV, it missed the refractive index measured below the gap by 3% on average."}, "notes": ["HSE06 can open a false gap in a magnetic chalcogenide, pnictide or intermetallic compound of V, Cr, Fe, Co or Ni that is really a metal, or make a real gap far too wide: in one of our tests three times the measured one.", "The onsets share the error of HSE06's gap. In our tests on 44 magnetic insulators of 3d metals, HSE06 missed the measured gap, mostly an edge of absorption, by 0.7 eV on average, and was usually too wide.", "Coordinates of k are in the reciprocal axes of the conventional cell.", "The remaining notes are on the crystal's structure and ground state.", "r²SCAN can choose the wrong magnetic order, or give one to a crystal that really has none.", "r²SCAN puts the magnetic metals Cr, Fe and Co too low in energy beside many of their compounds, so this crystal's energy above the hull may be too high."], "caution": "Some of these results are doubtful; see the notes after them.", "values": {"refractive_index_at_long_wavelengths": 2.87, "electronic_permittivity": 8.23, "refractive_index_at_589_nm": 3.09, "refractive_index_at_589_nm_by_polarisation": {"at 62° from a": 2.96, "along b": 2.97, "at 25° from c": 3.33}, "birefringence_at_long_wavelengths": 0.581, "birefringence_at_589_nm": 0.375, "abbe_number": null, "onset_of_direct_absorption_at_1_per_μm_eV": 1.48, "onset_above_band_gap_eV": 0.59, "onset_of_direct_absorption_at_10_per_μm_eV": 1.61, "direct_absorption_at_589_nm_per_μm": 16, "efficiency_of_an_ideal_solar_cell_0.5_μm_thick_by_direct_absorption_percent": 16.8}, "structure": {"cell": {"a": 11.953, "b": 5.692, "c": 7.747, "beta": 126.61}, "sites": [["Ba", "4i", 0.0596, 0, 0.2939], ["Ba", "4i", 0.3147, 0, 0.9107], ["Fe", "4i", 0.3755, 0, 0.3698], ["N", "4i", 0.1929, 0, 0.1187], ["N", "4i", 0.4824, 0, 0.6699]], "relaxed_in": "r²SCAN", "starting_structure": "a calculated one from the Alexandria database"}, "ground_state": {"method": "r²SCAN", "program": "dft", "energy_above_hull_meV_per_atom": 43, "magnetic_order": "antiferromagnetic"}, "notes_on_the_results": {"notes": ["Every transition is moved up by 0.77 eV, which makes the least direct gap 1.16 eV, as in HSE06. The band gap in HSE06 is 0.89 eV, and without phonons nothing is absorbed between the two.", "The transition across r²SCAN's least direct gap, at the zone-boundary point k = (0, 0, 0.5), is forbidden or nearly so: its Kane energy 2|p|²/m is under 0.01 eV. The first transition at that point whose mean Kane energy is 1 eV or more lies 2.76 eV higher.", "Direct absorption that is under 1 per μm, but can still matter in a thick piece, begins at the least direct gap of 1.16 eV.", "Some polarisation reaches 1 per μm at 1.47 eV, and at 1.59 eV all of them do, a spread of 0.12 eV. The first polarisation lies at 59° from a and the last along b, 90° apart.", "Up to 8 eV, the mean ε₂, smoothed by 0.1 eV, has a peak of 8.8 at 4.2 eV.", "Light of 589 nm lies above the direct gap, so the index there is the real part of a complex one, which we haven't tested and which can change fast with the wavelength. The mean index doesn't rise from 656 nm to 486, where it is 3.17 and 2.92, so it has no Abbe number.", "Sunlight (AM1.5G) offers 52.1 mA/cm² above the band gap of 0.89 eV, of which a film 500 nm thick on a mirror, with no reflection at its front, absorbs 31.0 by direct transitions. With only the radiative loss of a perfect absorber with that gap, a film's efficiency would be 16.8%. That is as uncertain as the absorption near the edge.", "The shift exceeds the gap that it corrects, so the strength of the absorption near the edge is uncertain. Where that absorption is strong, the index is uncertain too, even at long wavelengths. In a magnet one shift for all transitions is crude, and those within an ion's own shell, which colour many such crystals, are missing.", "The remaining notes are on the crystal's structure and ground state.", "Calculated moments can open a gap as narrow as this crystal's in one that is really a metal, as r²SCAN's do in TaSe₂, though a real gap may also be wider."]}, "run_times": {"this_property": ["HSE06 single point with band energies, 2 runs (10 atoms, 36 k-points, bands at 5 k-points, spin-polarised): 39 to 41 s each on 16 vCPUs (AMD EPYC).", "PBEsol+U single point, 2 runs (10 atoms, 16 k-points, spin-polarised): 9 s each on 4 vCPUs (AMD EPYC).", "PBEsol+U search for the lowest filling of the orbitals (10 atoms, 16 k-points, spin-polarised, light settings): 7 s on 4 vCPUs (AMD EPYC).", "r²SCAN single point with independent-particle optics (10 atoms, 576 k-points, 288-point k-mesh for the optics, 117 bands, k·p interpolation between the k-points, spin-polarised): 1.8 min on 16 vCPUs (AMD EPYC).", "r²SCAN single point with independent-particle optics (10 atoms, 576 k-points, 1 k-point for the optics, 43 empty bands, spin-polarised): 1.8 min on 16 vCPUs (AMD EPYC).", "Together these used 80 vCPU-minutes."]}}